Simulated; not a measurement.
{"formula": "CrAsSe", "space_group": "P2_13", "property": "phonon spectrum", "method": {"name": "harmonic phonons by finite displacements in r²SCAN", "program": "The DFT code for the forces and phonopy 4.13 for the interpolation, with our own scripts for the force constants and sums", "known_error": "In our tests of r²SCAN on magnetic insulators, mostly with a U, the highest optical frequency at Γ, without any longitudinal shift, was typically 1% from the measured one and at worst 35% (17 crystals), and the entropy, which lacks the spins' part, up to 22% too low (4)."}, "notes": ["The force constants are from frozen waves at 4 distinct wavevectors, on a superlattice that is at least 12 Å across.", "The LO–TO splitting is from Born charges and ε∞ found by perturbation theory with PBEsol+U, on the crystal as relaxed in PBEsol+U, with a U of 2.8 eV on Cr, so the longitudinal modes and the highest frequency are less sure than the rest.", "The sums over the modes are given whether or not the crystal survives to each temperature, and leave out anharmonicity, thermal expansion and the spins' part.", "An instability between the calculated wavevectors could be missed, as could a weak one to a uniform strain.", "The Debye temperature is that of a Debye spectrum with the same mean frequency, and can lie far from the usual one, which rests on the sound waves.", "The dispersion's lines are in the reciprocal axes of the conventional cell, and run from Γ up to the wave that doubles the primitive cell. A point with * is interpolated, which is least sure for the lowest branches, and can make a real mode imaginary. At ζ = 0 the longitudinal modes have their shift for that direction.", "The remaining notes are on the crystal's structure and ground state.", "r²SCAN can choose the wrong magnetic order, or give one to a crystal that really has none."], "caution": "The crystal's structure or ground state is in some doubt; see the notes after the results.", "values": {"has_imaginary_modes": false, "highest_frequency_cm-1": 273, "optical_frequencies_at_gamma_cm-1": [104, 104, 104, 112, 112, 113, 149, 149, 149, 171, 171, 171, 181, 181, 183, 183, 183, 228, 233, 233, 233, 244, 251, 251, 251, 258, 258, 258, 259, 259, 273, 273, 273], "frequencies_at_zone_boundary_cm-1": {"X": [73, 73, 76, 76, 123, 123, 128, 128, 136, 136, 141, 141, 149, 149, 154, 154, 177, 177, 183, 183, 237, 237, 246, 246, 248, 248, 257, 257, 260, 260, 263, 263, 267, 267, 269, 269], "M": [101, 101, 102, 102, 116, 116, 118, 118, 132, 132, 133, 133, 160, 160, 160, 160, 170, 170, 170, 170, 240, 240, 247, 247, 254, 254, 256, 256, 263, 263, 264, 264, 270, 270, 270, 270], "R": [112, 112, 112, 112, 116, 116, 116, 116, 127, 127, 127, 127, 159, 159, 159, 159, 174, 174, 174, 174, 242, 242, 242, 242, 257, 257, 257, 257, 267, 267, 267, 267, 271, 271, 271, 271]}, "dispersion_cm-1": {"(ζ, 0, 0)": {"ζ = 0": [0, 0, 0, 104, 104, 105, 112, 112, 113, 149, 149, 149, 171, 171, 171, 181, 181, 183, 183, 183, 228, 233, 233, 233, 244, 251, 251, 252, 258, 258, 258, 259, 259, 273, 273, 273], "ζ = 1/4*": [40, 41, 73, 98, 102, 111, 117, 120, 121, 142, 142, 144, 167, 167, 168, 170, 174, 179, 182, 182, 232, 234, 240, 242, 246, 248, 253, 255, 259, 259, 260, 261, 263, 270, 271, 272], "ζ = 1/2": [73, 73, 76, 76, 123, 123, 128, 128, 136, 136, 141, 141, 149, 149, 154, 154, 177, 177, 183, 183, 237, 237, 246, 246, 248, 248, 257, 257, 260, 260, 263, 263, 267, 267, 269, 269]}, "(ζ, ζ, 0)": {"ζ = 0": [0, 0, 0, 104, 104, 105, 112, 112, 113, 149, 149, 149, 171, 171, 171, 181, 181, 183, 183, 183, 228, 233, 233, 233, 244, 251, 251, 252, 258, 258, 258, 259, 259, 273, 273, 273], "ζ = 1/4*": [57, 65, 93, 104, 106, 113, 114, 116, 130, 134, 141, 142, 157, 160, 167, 170, 175, 176, 178, 180, 234, 238, 241, 247, 248, 249, 254, 256, 260, 260, 262, 264, 265, 270, 270, 271], "ζ = 1/2": [101, 101, 102, 102, 116, 116, 118, 118, 132, 132, 133, 133, 160, 160, 160, 160, 170, 170, 170, 170, 240, 240, 247, 247, 254, 254, 256, 256, 263, 263, 264, 264, 270, 270, 270, 270]}, "(ζ, ζ, ζ)": {"ζ = 0": [0, 0, 0, 104, 104, 105, 112, 112, 113, 149, 149, 149, 171, 171, 171, 181, 181, 183, 183, 183, 228, 233, 233, 233, 244, 251, 251, 252, 258, 258, 258, 259, 259, 273, 273, 273], "ζ = 1/4*": [73, 74, 103, 109, 109, 110, 123, 124, 125, 132, 135, 136, 157, 158, 162, 171, 173, 174, 175, 177, 236, 240, 244, 245, 250, 254, 254, 257, 261, 262, 263, 266, 266, 269, 270, 270], "ζ = 1/2": [112, 112, 112, 112, 116, 116, 116, 116, 127, 127, 127, 127, 159, 159, 159, 159, 174, 174, 174, 174, 242, 242, 242, 242, 257, 257, 257, 257, 267, 267, 267, 267, 271, 271, 271, 271]}}, "density_of_states": {"bin_width_cm-1": 20, "percent_of_modes": [0, 0, 1, 2, 5, 11, 11, 9, 15, 1, 0, 4, 19, 21]}, "mean_frequency_cm-1": 189, "mean_frequency_by_element_cm-1": {"Cr": 224, "As": 175, "Se": 168}, "debye_temperature_of_the_mean_frequency_K": 363, "widest_gap_cm-1": 45, "branch_groups": [{"branches": 20, "range_cm-1": [0, 183], "kinetic_energy_percent": {"Se": 45, "As": 41, "Cr": 14}}, {"branches": 16, "range_cm-1": [228, 273], "kinetic_energy_percent": {"Cr": 57, "As": 24, "Se": 19}}], "zero_point_energy_meV_per_atom": 35.1, "vibrational_free_energy_meV_per_atom": {"50 K": 35, "100 K": 32, "200 K": 16, "298 K": -10, "600 K": -133, "1000 K": -355}, "vibrational_entropy_J_per_K_mol_atoms": {"50 K": 2.0, "100 K": 8.6, "200 K": 21.1, "298 K": 30.0, "600 K": 46.7, "1000 K": 59.3}, "isochoric_heat_capacity_J_per_K_mol_atoms": {"50 K": 5.2, "100 K": 14.1, "200 K": 21.2, "298 K": 23.1, "600 K": 24.5, "1000 K": 24.8}, "isochoric_specific_heat_at_298_K_J_per_g_K": 0.337, "mean_on_site_force_constant_N_per_m": {"Cr": 165, "As": 153, "Se": 146}, "rms_displacement_along_one_axis_at_298_K_Å": {"Cr": 0.071, "As": 0.074, "Se": 0.073}, "rms_displacement_along_one_axis_at_0_K_Å": {"Cr": 0.041, "As": 0.039, "Se": 0.038}}, "structure": {"cell": {"a": 6.126}, "sites": [["Cr", "4a", 0.0024, 0.0024, 0.0024], ["As", "4a", 0.6161, 0.6161, 0.6161], ["Se", "4a", 0.3875, 0.3875, 0.3875]], "relaxed_in": "r²SCAN", "starting_structure": "a calculated one from the Alexandria database"}, "ground_state": {"method": "r²SCAN", "program": "dft", "energy_above_hull_meV_per_atom": 39, "magnetic_order": "ferromagnetic"}, "notes_on_the_results": {"notes": ["The optical frequencies at Γ are without the shift of the longitudinal modes, which takes none above the highest.", "The zone's boundary is listed only where a wave doubles the cell. The softest mode there has 39% of its kinetic energy on Se, 39% on As and 22% on Cr, and moves the atoms mostly across the wavevector.", "The forces are those of its calculated ferromagnetic order at 0 K.", "The remaining notes are on the crystal's structure and ground state.", "Without a U, the gap in r²SCAN of a compound with moments on an open d shell can be several times too narrow."]}, "run_times": {"this_property": ["r²SCAN single point (12 atoms, 128 k-points, spin-polarised): 41 s on 4 vCPUs (Intel Xeon).", "r²SCAN single point, 27 runs (spin-polarised): from 18 s (12 atoms, 128 k-points) to 3.2 min (24 atoms, 64 k-points) on 16 vCPUs, summing to 41 min.", "PBEsol+U single point, 3 runs (12 atoms, spin-polarised): from 11 s (54 k-points) to 18 s (250 k-points) on 4 vCPUs, summing to 47 s.", "PBEsol+U relaxation (12 atoms, 5×5×5 k-mesh, spin-polarised, 5 steps): 32 s on 4 vCPUs (Intel Xeon).", "PBEsol+U single point with band energies, 2 runs (12 atoms, 250 k-points, spin-polarised): 12 s (bands at 57 k-points) and 19 s (bands at 49 k-points) on 16 vCPUs.", "PBEsol+U single point with band energies, 2 runs (12 atoms, 250 k-points, spin-polarised): 33 s (bands at 42 k-points) and 35 s (bands at 45 k-points) on 4 vCPUs (AMD EPYC).", "PBEsol+U DFPT permittivity and Born charges with their ground state (12 atoms, 5×5×5 k-mesh, further k-points of its own for the field's response, spin-polarised): 83 s on 16 vCPUs (AMD EPYC).", "phonopy, phonon spectrum and thermal properties from given force constants (12 atoms): 2 s on 4 vCPUs (AMD EPYC).", "phonopy, phonon density of states from given force constants (12 atoms): 1 s on 4 vCPUs (AMD EPYC).", "phonopy, phonon dispersion from given force constants (12 atoms): 2 s on 4 vCPUs (AMD EPYC).", "Together these used 12 vCPU-hours."]}}